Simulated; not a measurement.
{"formula": "BiMg2VO6", "space_group": "Pnma", "property": "relaxed structure and ground state", "method": {"name": "PBE0", "program": "dft", "in_general": "The crystal is relaxed with density functional theory in a plane-wave PAW code, using PBE0, a hybrid functional with a quarter of exact exchange, with spin. DFT starts from a learned potential's guess (PET-MAD or PET-OMat) where that lies near the starting structure, and from the starting structure too where the guess goes far. A few collinear magnetic orders are tried wherever a moment survives, and the relaxation keeps the starting symmetry unless such an order lowers it. All this is at 0 K, for perfectly ordered crystals, without zero-point energy, spin–orbit coupling, a Hubbard U or long-range dispersion forces. Here r²SCAN relaxes each crystal first and searches its magnetic orders. PBE0 then relaxes it again on a coarser k-mesh, and its energy is corrected to the usual mesh by the change that r²SCAN shows between the two. In HSE06, where we tested it, that leaves an error of about 2 meV per atom in an insulator, and up to 20 in a metal. Where both functionals give a crystal no moments and a gap of over 0.15 eV, and r²SCAN shows that the coarser mesh displaces its structure, that is corrected in the same way.", "caveats": ["Spin–orbit coupling, which is left out, may narrow this gap. In our tests on 266 insulators with bismuth, pooled over methods from PBE and r²SCAN to hybrids and G₀W₀, it took 0.45 eV off the gap in the median, and up to 1.7."]}, "values": {"volume_Å3_per_atom": 13.25, "density_g_per_cm3": 5.07, "band_gap_eV": 5.42, "least_direct_gap_eV": 5.42, "magnetic_order": "none"}, "structure": {"cell": {"a": 12.317, "b": 5.44, "c": 7.908}, "sites": [["Bi", "4c", 0.0906, 0.25, 0.0104], ["Mg", "4c", 0.4061, 0.25, 0.1875], ["Mg", "4c", 0.4139, 0.25, 0.8019], ["V", "4c", 0.1989, 0.25, 0.4828], ["O", "4c", 0.2614, 0.25, 0.2957], ["O", "4c", 0.2911, 0.25, 0.6379], ["O", "8d", 0.006, 0.5022, 0.8308], ["O", "8d", 0.1184, 0.5078, 0.4938]], "relaxed_in": "PBE0", "starting_structure": "a calculated one from the Materials Project", "before_relaxation": {"space_group": "Pnma", "cell": {"a": 12.492, "b": 5.525, "c": 8.015}, "sites": [["Bi", "4c", 0.0907, 0.25, 0.0127], ["Mg", "4c", 0.4052, 0.25, 0.1878], ["Mg", "4c", 0.4153, 0.25, 0.8012], ["V", "4c", 0.1984, 0.25, 0.4813], ["O", "4c", 0.2592, 0.25, 0.2892], ["O", "4c", 0.2935, 0.25, 0.6366], ["O", "8d", 0.0074, 0.5021, 0.8287], ["O", "8d", 0.1173, 0.5103, 0.4934]]}}, "notes_on_the_results": {"notes": ["Relaxed BiMg₂VO₆: space group Pnma, 40 atoms in the primitive cell, 13.25 Å³ per atom, 5.07 g/cm³", "Neighbours: Bi has 4 O (2 at 2.19 and 2 at 2.23 Å) [BiO₄, all to one side, with angles of 75, 76 and 119°]. Mg1 and Mg2 have 5 O at 1.98 to 2.07 Å [MgO₅ square pyramid]. V has 4 O (2 at 1.67 and 2 at 1.72 Å) [VO₄ tetrahedron]. O1 and O2 have 1 V at 1.67 Å and 1 Mg at 1.98 to 1.99 Å. O3 has 2 Mg at 2.07 Å and 2 Bi at 2.19 and 2.23 Å. O4 has 1 V at 1.72 Å and 2 Mg at 2.04 and 2.05 Å. The shortest Mg–Mg distance is 3.05 Å, Bi–Mg 3.29 Å, Mg–V 3.37 Å, Bi–Bi 3.52 Å and Bi–V 3.76 Å.", "Formation energy: −2.350 eV per atom, from rhombohedral Bi (space group R-3m), hcp Mg (space group P6_3/mmc), bcc V (space group Im-3m) and O₂ molecules.", "Magnetism: no moments.", "r²SCAN had relaxed the crystal to 13.20 Å³ per atom.", "Band gap (PBE0): 5.42 eV, direct, at a point near k = (0, 0, 0.45). Spin–orbit coupling, which is left out, may narrow this gap. In our tests on 266 insulators with bismuth, pooled over methods from PBE and r²SCAN to hybrids and G₀W₀, it took 0.45 eV off the gap in the median, and up to 1.7. On this structure r²SCAN's gap is 3.86 eV, and direct. Here k is in the reciprocal axes of the conventional cell."]}, "run_times": {"this_calculation": ["The learned potential PET-OMat, first guess at the structure, which DFT may not use (40 atoms): 9 s on 4 vCPUs (AMD EPYC).", "r²SCAN single point, 3 runs (40 atoms): from 11 s (105 k-points) to 27 s (24 k-points, spin-polarised) on 16 vCPUs, summing to 53 s.", "r²SCAN single point (40 atoms, 8 k-points): 11 s on 4 vCPUs (AMD EPYC).", "r²SCAN relaxation (40 atoms, 24 k-points, 7 steps): 26 s on 16 vCPUs (Intel Xeon).", "PBE0 relaxation (40 atoms, 8 k-points, 6 steps): 77 s on 16 vCPUs (AMD EPYC).", "r²SCAN single point with band energies, 4 runs (40 atoms, 24 k-points): from 11 s (bands at 17 k-points) to 22 s (bands at 28 k-points) on 16 vCPUs, summing to 63 s.", "PBE0 single point with band energies (40 atoms, 18 k-points, bands at 2 k-points): 91 s on 16 vCPUs (AMD EPYC).", "Together these used 84 vCPU-minutes."]}}